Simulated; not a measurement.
{"formula": "Tl2Zr3OF12", "space_group": "R-3m", "property": "band gap", "method": {"name": "HSE06, without phonons or spin–orbit coupling, but for the values that name the coupling", "program": "dft", "known_error": "In our tests on crystals other than halides to which it gave 4 to 6 eV, HSE06 missed 14 measured band gaps by 0.4 eV on average, nearly always too narrow, and 28 edges of absorption by as much, either way."}, "notes": ["HSE06's band edges were sought on its k-mesh, at points where the ground state's bands lie at or near their edges, and where its own levels pointed to a narrower gap. So a place that symmetry doesn't fix is usually taken from those bands, and is only rough.", "The change that spin–orbit coupling makes to the gap is from HSE06 made self-consistent with it.", "In our tests on five halides of Tl or Pb, HSE06's gap with the coupling was 0.4 to 1.0 eV narrower than the measured one.", "Coordinates of k are in the reciprocal axes of the conventional cell."], "structure": {"cell": {"a": 7.742, "c": 29.855}, "sites": [["Tl", "3a", 0, 0, 0], ["Tl", "3b", 0, 0, 0.5], ["Tl", "6c", 0, 0, 0.1387], ["Zr", "18h", 0.1511, 0.8489, 0.2729], ["O", "6c", 0, 0, 0.2878], ["F", "18f", 0.3517, 0, 0], ["F", "18h", 0.1118, 0.8882, 0.5947], ["F", "18h", 0.1435, 0.8565, 0.2062], ["F", "18h", 0.1645, 0.8355, 0.9254]], "relaxed_in": "r²SCAN", "starting_structure": "a measured one from the Crystallography Open Database"}, "values": {"band_gap_eV": 5.69, "gap_type": "indirect, but nearly direct", "valence_top_at": "near k = (0.33, 0.33, 0.33)", "conduction_bottom_at": "Γ", "least_direct_gap_eV": 5.71, "least_direct_gap_at": "near k = (0.33, 0.33, 0.33)", "band_gap_with_spin_orbit_eV": 5.63, "gap_type_with_spin_orbit": "indirect", "least_direct_gap_with_spin_orbit_eV": 5.69}, "ground_state": {"method": "r²SCAN", "program": "dft", "energy_above_hull_meV_per_atom": 0, "band_gap_eV": 4.8, "band_gap_with_spin_orbit_eV": 4.74, "magnetic_order": "none"}, "run_times": {"this_property": ["HSE06 single point with band energies, 2 runs (36 atoms, 16 k-points): 20 s (bands at 1 k-point) and 42 s (bands at 3 k-points) on 16 vCPUs (AMD EPYC).", "HSE06+SOC single point with band energies (36 atoms, 16 k-points, bands at 1 k-point): 2.4 min on 32 vCPUs (AMD EPYC).", "Together these used 93 vCPU-minutes."]}}